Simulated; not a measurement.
{"formula": "CaIrAsO6", "space_group": "P-31c", "property": "band gap", "method": {"name": "HSE06, without phonons or spin–orbit coupling", "program": "dft", "known_error": "In our one test on a magnet of a 4d or 5d metal HSE06's gap was about 2 eV wider than the measured one, and in 44 magnetic insulators of 3d metals it missed by 0.7 eV on average."}, "notes": ["HSE06's band edges were sought on its k-mesh, at points where the ground state's bands lie at or near their edges, and where its own levels pointed to a narrower gap. So a place that symmetry doesn't fix is usually taken from those bands, and is only rough.", "HSE06 with spin–orbit coupling isn't set up here for magnets.", "Spin–orbit coupling, which is left out, may change this gap.", "An atomic sphere holds only a third to three quarters of a 4d or 5d ion's spin.", "Coordinates of k are in the reciprocal axes of the conventional cell.", "The remaining notes are on the crystal's structure and ground state.", "The magnetic orders were compared without spin–orbit coupling, which is strong on Ir, and can change which is lowest.", "r²SCAN can choose the wrong magnetic order, or give one to a crystal that really has none."], "caution": "Some of these results are doubtful; see the notes after them.", "values": {"band_gap_eV": 1.26, "gap_type": "indirect", "valence_top_at": "near k = (0.67, −0.33, 0.33)", "conduction_bottom_at": "L", "least_direct_gap_eV": 1.43, "least_direct_gap_at": "near k = (0.56, −0.13, 0.46)", "band_gap_with_spin_orbit_eV": null, "sizes_of_the_largest_moments_within_atomic_spheres_μB": {"Ir": 0.9, "O": 0.1}}, "structure": {"cell": {"a": 5.041, "c": 10.016}, "sites": [["Ca", "2b", 0, 0, 0], ["Ir", "2c", "1/3", "2/3", 0.25], ["As", "2d", "2/3", "1/3", 0.25], ["O", "12i", 0.017, 0.3803, 0.6464]], "relaxed_in": "r²SCAN", "starting_structure": "a calculated one from the Alexandria database"}, "ground_state": {"method": "r²SCAN", "program": "dft", "energy_above_hull_meV_per_atom": 50, "band_gap_eV": 0.17, "band_gap_with_spin_orbit_eV": 0.0, "magnetic_order": "antiferromagnetic", "kind_of_order_is_decided_in_this_method": false}, "notes_on_the_results": {"notes": ["HSE06 can hold up moments and open a false gap in a compound of a 4d or 5d metal that is really a metal, as many ruthenates and molybdates are.", "The remaining notes are on the crystal's structure and ground state.", "The magnetic order is undecided, since the lowest states are too close to rank with confidence.", "By the formula's charges, its Ir has four 5d electrons, and in an octahedron spin–orbit coupling usually leaves such an ion with no moment (J = 0). So the real crystal may well have no moments on Ir, and no order of them. In our tests K₂OsBr₆ and Ba₂YIrO₆ kept their moments even with the coupling, though both are really non-magnetic (Warzanowski et al., doi:10.1103/PhysRevB.108.125120, 2023; and Hammerath et al., arXiv:1707.06027, 2017)."]}, "run_times": {"this_property": ["HSE06 single point with band energies, 3 runs (18 atoms, 32 k-points, spin-polarised): from 66 s (bands at 6 k-points) to 2.2 min (bands at 21 k-points) on 16 vCPUs (AMD EPYC), summing to 4.7 min."]}}